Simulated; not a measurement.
{"formula": "La4Rh6O19", "space_group": "I23", "property": "relaxed structure and formation energy", "method": {"name": "r²SCAN", "program": "dft", "known_error": "On oxides and halides in our tests, it missed measured formation enthalpies by 0.07 eV per atom and volumes by 1% on average. Its competing phases and elements may have used any of our builds. Put on one zero, their energies agreed within 0.13 meV per atom in nine of ten, but about one magnetic run in fifty ended in another state."}, "notes": ["A learned potential took the relaxation's first steps, and DFT finished it. No distortion of lower symmetry was looked for, except any that an order of spins or orbitals brings, so the crystal may be unstable against one.", "The hull is built from a list of measured and predicted phases of these elements, in the same method. Most of those were relaxed by a learned potential and then loosely by DFT, which in a few left the potential's cell as it was.", "In our tests the cohesive energies of 22 transition metals missed by 0.4 eV per atom on average, and a compound carries its elements' errors in proportion.", "A label such as O1 counts that element's sites, in the structure's order.", "The formation energy is relative to double hcp La, fcc Rh and O₂ molecules.", "Our list of phases has no other structure of this formula, so none was compared.", "Without a U, r²SCAN can turn an insulating oxide or halide with moments into a metal.", "The calculation leaves out spin–orbit coupling, which is strong on Rh, and can change or remove the moments, and with them the order and any gap.", "r²SCAN can give a metal moments that are too large, or that the real one lacks, and can choose the wrong order."], "caution": "Some of these results are doubtful; see the notes after them.", "structure": {"cell": {"a": 8.967}, "sites": [["La", "8c", 0.1612, 0.1612, 0.1612], ["Rh", "12e", 0.1611, 0.5, 0], ["O", "2a", 0, 0, 0], ["O", "12d", 0.3489, 0, 0], ["O", "24f", 0.0349, 0.2865, 0.6779]], "relaxed_in": "r²SCAN", "before_relaxation": {"source": "a calculated one from the Alexandria database", "space_group": "I23", "cell": {"a": 9.024}, "sites": [["La", "8c", 0.1617, 0.1617, 0.1617], ["Rh", "12e", 0.1628, 0.5, 0], ["O", "2a", 0, 0, 0], ["O", "12d", 0.3492, 0, 0], ["O", "24f", 0.0378, 0.2845, 0.682]]}}, "values": {"formation_energy_eV_per_atom": -1.907, "energy_above_hull_meV_per_atom": 10, "cohesive_energy_eV_per_atom": 5.44, "band_gap_eV": 0.0, "states_at_fermi_level_per_eV_per_atom": 0.28, "unenhanced_sommerfeld_coefficient_mJ_per_K2_per_mol_of_atoms": 0.67, "density_g_per_cm3": 6.8, "volume_Å3_per_atom": 12.43, "magnetic_order": "ferromagnetic", "kind_of_order_is_decided_in_this_method": false, "net_moment_μB_per_formula_unit": 8.0, "dimensions_of_bonding": 3, "is_polar": false, "nearest_neighbours_Å": {"Rh–O": 1.95, "La–O": 2.5}, "neighbours": {"La": "10 O at 2.50 to 2.77 Å", "Rh": "6 O (2 at 1.95 and 4 at 1.98 Å) [RhO₆ octahedron, angles 82 to 111°]", "O1": "4 La at 2.50 Å", "O2": "2 Rh at 1.98 Å (94° apart) and 2 La at 2.65 Å", "O3": "2 Rh at 1.95 and 1.98 Å (118° apart) and 2 La at 2.54 and 2.77 Å"}, "shortest_distances_of_other_pairs_Å": {"Rh–Rh": 2.89, "La–Rh": 3.36}, "lowest_mixture_of_other_formulas": [{"formula": "La3Rh3O11", "space_group": "Pn-3", "share_of_atoms": 0.782, "formation_energy_eV_per_atom": -2.199, "structure_is_by_analogy": true}, {"formula": "RhO2", "space_group": "P4_2/mnm", "share_of_atoms": 0.207, "formation_energy_eV_per_atom": -0.956, "structure_is_from": "the Materials Project"}, {"formula": "O2", "space_group": "C2/m", "share_of_atoms": 0.011, "formation_energy_eV_per_atom": -0.028, "structure_is_from": "the Materials Project"}], "energy_above_that_mixture_meV_per_atom": 10}, "notes_on_the_results": {"notes": ["The states at the Fermi level are averaged over about 0.1 eV. Its bands overlap so little that this average may be what gives it most of them, so they and the Sommerfeld coefficient are only rough.", "Through its 10 O, La shares faces with 3 Rh, edges with 3 La and 3 Rh, and corners with 6 La and 3 Rh. Through its 6 O, Rh shares faces with 2 La, edges with 2 La and 1 Rh, and corners with 2 La and 4 Rh (Rh–O–Rh 118°).", "The magnetic order is undecided, since the lowest states are too close to rank with confidence.", "It has no gap, as the valence and conduction bands overlap, by at least 0.05 eV."]}, "run_times": {"relaxation_and_ground_state": ["The learned potential PET-MAD, first guess at the structure, which DFT may not use (29 atoms): 20 s on 4 vCPUs (AMD EPYC).", "r²SCAN single point, 3 runs (29 atoms): from 11 s (4×4×4 k-mesh, light settings) to 20 s (3×3×3 k-mesh, spin-polarised) on 4 vCPUs (Intel Xeon), summing to 49 s.", "r²SCAN single point, 15 runs (spin-polarised): from 12 s (58 atoms, 32 k-points, light settings) to 1.7 min (58 atoms, 128 k-points) on 16 vCPUs, summing to 11 min.", "r²SCAN relaxation, 4 runs (spin-polarised): from 38 s (29 atoms, 5×5×5 k-mesh, 7 steps) to 81 s (58 atoms, 54 k-points, 7 steps) on 16 vCPUs (AMD EPYC), summing to 4.0 min.", "r²SCAN single point (29 atoms, 4×4×4 k-mesh, spin-polarised, light settings): 3.0 min on 16 vCPUs (AMD EPYC).", "r²SCAN single point with band energies, 6 runs (29 atoms, 256 k-points, spin-polarised): from 32 s (bands at 19 k-points) to 88 s (bands at 134 k-points) on 16 vCPUs (AMD EPYC), summing to 4.7 min.", "Together these used 6.1 vCPU-hours."]}}